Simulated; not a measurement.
{"formula": "C11H8Fe2O7S2", "space_group": "P-1", "property": "relaxed structure and formation energy", "method": {"name": "r²SCAN+rVV10", "program": "dft", "known_error": "On molecular and organic crystals with hydrogen in our tests, none with a Hubbard U, it put 14 formation energies 0.1 eV per atom below their measured enthalpies, and made volumes 5% too small, on average. Its competing phases and elements may have used any of our builds. Put on one zero, their energies agreed within 0.13 meV per atom in nine of ten, but about one magnetic run in fifty ended in another state."}, "notes": ["The hull is built from a list of measured and predicted phases of these elements, in the same method. Most of those were relaxed by a learned potential and then loosely by DFT, which in a few left the potential's cell as it was.", "In our tests the cohesive energies of 22 transition metals missed by 0.4 eV per atom on average, and a compound carries its elements' errors in proportion.", "The formation energy leaves out zero-point energy, which matters with so much hydrogen.", "The cohesive energy is relative to free atoms, and not to free molecules.", "An organic compound can lie far above the hull and still keep, since its bonds change only over high barriers.", "The groups are judged by their atoms' distances, and leave out bonds to metals.", "A label such as Fe1 counts that element's sites, in the structure's order.", "Our list of phases has no other structure of this formula, so none was compared.", "In a crystal of molecules, the gap in r²SCAN+rVV10 was typically 35 to 45% narrower than by G₀W₀ in our tests."], "values": {"formation_energy_eV_per_atom": -0.423, "energy_above_hull_meV_per_atom": 309, "cohesive_energy_eV_per_atom": 5.07, "band_gap_eV": 2.82, "gap_is_direct": false, "least_direct_gap_eV": 2.84, "density_g_per_cm3": 1.98, "volume_Å3_per_atom": 11.98, "magnetic_order": "none", "covalent_groups_of_non_metals_per_formula_unit": {"C5H8OS2": 1, "CO": 6}, "dimensions_of_bonding": 0, "is_polar": false, "nearest_neighbours_Å": {"H–C": 1.09, "C–O": 1.15, "C–C": 1.51, "Fe–C": 1.76, "C–S": 1.82}, "neighbours": {"Fe1 and Fe2": "3 C at 1.76 to 1.77 Å, 2 S at 2.26 to 2.27 Å and 1 Fe at 2.48 Å", "H1, H2, H3, H4, H5, H6, H7 and H8": "1 C at 1.09 to 1.10 Å", "C1, C2, C3, C4, C5 and C11": "1 O at 1.15 Å and 1 Fe at 1.76 to 1.77 Å (O–C–Fe 174 to 179°)", "C6 and C7": "2 H at 1.09 Å (110° apart), 1 O at 1.45 Å and 1 C at 1.54 to 1.55 Å (O–C–C 92°)", "C8 and C10": "2 H at 1.09 to 1.10 Å (108 to 109° apart), 1 C at 1.51 Å and 1 S at 1.82 to 1.83 Å (C–C–S 117 to 118°)", "C9": "4 C (2 at 1.51, 1 at 1.54 and 1 at 1.55 Å)", "O1, O2, O3, O4, O5 and O6": "1 C at 1.15 Å", "O7": "2 C at 1.45 Å (92° apart)", "S1 and S2": "1 C at 1.82 to 1.83 Å and 2 Fe at 2.26 to 2.27 Å"}, "lowest_mixture_of_other_formulas": [{"formula": "H2O", "space_group": "R-3", "share_of_atoms": 0.4, "formation_energy_eV_per_atom": -1.067, "structure_is_from": "the Materials Project"}, {"formula": "C", "share_of_atoms": 0.342}, {"formula": "FeS2", "space_group": "Pnnm", "share_of_atoms": 0.1, "formation_energy_eV_per_atom": -0.57, "structure_is_from": "the Materials Project"}, {"formula": "Fe2O3", "space_group": "R-3c", "share_of_atoms": 0.083, "formation_energy_eV_per_atom": -1.735, "structure_is_from": "the Materials Project"}, {"formula": "CO2", "space_group": "Pa-3", "share_of_atoms": 0.075, "formation_energy_eV_per_atom": -1.384, "structure_is_from": "the Materials Project"}], "energy_above_that_mixture_meV_per_atom": 309}, "structure": {"cell": {"a": 8.578, "b": 9.172, "c": 10.065, "alpha": 99.62, "beta": 93.9, "gamma": 111.62}, "sites": [["Fe", "2i", 0.0854, 0.4487, 0.2337], ["Fe", "2i", 0.2881, 0.3142, 0.205], ["H", "2i", 0.2779, 0.8673, 0.2262], ["H", "2i", 0.2929, 0.8536, 0.4016], ["H", "2i", 0.2835, 0.0235, 0.5901], ["H", "2i", 0.3118, 0.0134, 0.7654], ["H", "2i", 0.3965, 0.3424, 0.6072], ["H", "2i", 0.4255, 0.3371, 0.8667], ["H", "2i", 0.4528, 0.7649, 0.074], ["H", "2i", 0.5018, 0.7603, 0.4978], ["C", "2i", 0.0099, 0.6054, 0.249], ["C", "2i", 0.034, 0.6465, 0.6475], ["C", "2i", 0.0643, 0.686, 0.9028], ["C", "2i", 0.1999, 0.1672, 0.3022], ["C", "2i", 0.2054, 0.176, 0.048], ["C", "2i", 0.3625, 0.8753, 0.3154], ["C", "2i", 0.3769, 0.0482, 0.679], ["C", "2i", 0.463, 0.6919, 0.1471], ["C", "2i", 0.4795, 0.7829, 0.2903], ["C", "2i", 0.492, 0.6885, 0.397], ["C", "2i", 0.4995, 0.3302, 0.2165], ["O", "2i", 0.0524, 0.303, 0.7432], ["O", "2i", 0.1076, 0.7082, 0.5682], ["O", "2i", 0.1389, 0.0752, 0.3668], ["O", "2i", 0.1627, 0.7796, 0.9888], ["O", "2i", 0.1526, 0.0917, 0.9434], ["O", "2i", 0.3618, 0.6569, 0.7755], ["O", "2i", 0.5051, 0.0286, 0.3477], ["S", "2i", 0.2807, 0.5025, 0.0888], ["S", "2i", 0.3121, 0.5015, 0.3909]], "relaxed_in": "r²SCAN+rVV10", "before_relaxation": {"source": "a measured one from the Crystallography Open Database", "space_group": "P-1", "cell": {"a": 8.751, "b": 9.358, "c": 10.227, "alpha": 100.51, "beta": 91.88, "gamma": 110.8}, "sites": [["Fe", "2i", 0.0839, 0.4462, 0.2372], ["Fe", "2i", 0.2862, 0.3137, 0.2119], ["H", "2i", 0.2832, 0.8499, 0.231], ["H", "2i", 0.292, 0.85, 0.3903], ["H", "2i", 0.3177, 0.0491, 0.5948], ["H", "2i", 0.3248, 0.0487, 0.7541], ["H", "2i", 0.4282, 0.3466, 0.6021], ["H", "2i", 0.4404, 0.3466, 0.8542], ["H", "2i", 0.4607, 0.7475, 0.0903], ["H", "2i", 0.4799, 0.7474, 0.489], ["C", "2i", 0.0058, 0.6037, 0.2591], ["C", "2i", 0.0437, 0.6595, 0.6523], ["C", "2i", 0.0572, 0.6774, 0.9036], ["C", "2i", 0.2015, 0.1674, 0.3102], ["C", "2i", 0.2117, 0.1726, 0.057], ["C", "2i", 0.3561, 0.8655, 0.3126], ["C", "2i", 0.3903, 0.0687, 0.6777], ["C", "2i", 0.4587, 0.678, 0.153], ["C", "2i", 0.4682, 0.7693, 0.2937], ["C", "2i", 0.4709, 0.6782, 0.4011], ["C", "2i", 0.4976, 0.3295, 0.2207], ["O", "2i", 0.0542, 0.3058, 0.7293], ["O", "2i", 0.1224, 0.729, 0.5819], ["O", "2i", 0.1437, 0.0773, 0.3727], ["O", "2i", 0.1473, 0.7607, 0.9916], ["O", "2i", 0.165, 0.0872, 0.9568], ["O", "2i", 0.3679, 0.6571, 0.774], ["O", "2i", 0.4959, 0.0114, 0.3375], ["S", "2i", 0.2821, 0.496, 0.096], ["S", "2i", 0.296, 0.4961, 0.3938]]}}, "measured": ["Measured at 183 K: a = 8.751 Å, b = 9.358 Å, c = 10.227 Å, α = 100.51°, β = 91.88° and γ = 110.80° (Harb et al., Organometallics, 2009; COD 4070237). The relaxed volume is 6.1% smaller. In the measured cell, the relaxed fractional coordinates put every atom but H within 0.22 Å of its measured place, and every H within 0.36 Å. A measured place of H is often rough, above all where it was found with X-rays, which hardly see H and put it too near the atom that it is bonded to."], "notes_on_the_results": {"notes": ["DFT reaches this structure both by itself and after a learned potential has taken the relaxation's first steps. No distortion of lower symmetry was looked for, except any that an order of spins or orbitals brings, so the crystal may be unstable against one.", "Its volume ends 6% smaller than in the measured structure from which it began. The calculation leaves out thermal and zero-point expansion.", "The strongest bonds, judged by their lengths, form separate Fe₂H₈C₁₁O₇S₂ groups, and the shortest contact between those is H–H at 2.27 Å. Between atoms other than H it is O–O at 2.96 Å.", "The formation energy is relative to ferromagnetic bcc Fe, H₂ molecules, graphite, O₂ molecules and orthorhombic S₈.", "The FeS₂ in the mixture lies 7 meV per atom below its usual form, which is in space group Pa-3 (COD 7700358).", "No moments survive from a start with parallel spins.", "The band gap is indirect, from a point near k = (0.05, −0.21, 0.5) to the zone-boundary point k = (0.5, −0.5, 0.5). The least direct gap lies at a point near k = (0.17, −0.18, 0.5). Here k is in the reciprocal axes of the conventional cell."]}, "run_times": {"relaxation_and_ground_state": ["The learned potential PET-OMat, first guess at the structure, which DFT may not use (60 atoms): 21 s on 4 vCPUs (AMD EPYC).", "r²SCAN+rVV10 single point, 2 runs (60 atoms, 18 k-points, spin-polarised): 29 to 52 s each on 16 vCPUs (Intel Xeon).", "r²SCAN+rVV10 relaxation, 5 runs (60 atoms): from 15 s (18 k-points, 2 steps) to 41 s (18 k-points, 12 steps) on 16 vCPUs, summing to 2.5 min.", "r²SCAN+rVV10 single point with band energies, 2 runs (60 atoms, 18 k-points): 55 s (bands at 52 k-points) and 68 s (bands at 66 k-points) on 16 vCPUs (Intel Xeon).", "Together these used 96 vCPU-minutes."]}}